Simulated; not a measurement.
{"formula": "Am2Ge2O7", "space_group": "Fd-3m", "property": "relaxed structure and formation energy", "method": {"name": "r²SCAN", "program": "dft", "known_error": "On compounds of Pa to Cm in our tests, with or without rVV10, it missed over 50 measured formation enthalpies by 0.07 to 0.08 eV per atom and 147 volumes by 2.2% on average."}, "notes": ["DFT took every step of the relaxation. No distortion of lower symmetry was looked for, except any that an order of spins or orbitals brings, so the crystal may be unstable against one.", "The values with spin–orbit coupling rest on a further run, with no atom moved and the spins started along c. All the others leave it out. With Pa to Cm we haven't tested the coupling's effect on the formation energy against measurement, and it can differ much between functionals and between programs.", "The hull is built from a list of measured and predicted phases of these elements, in the same method. Most of those were relaxed by a learned potential and then loosely by DFT, which in a few left the potential's cell as it was.", "In our tests the cohesive energies of Th to Cm missed by up to 1 eV per atom.", "The density takes Am's mass number as 243.", "A label such as O1 counts that element's sites, in the structure's order.", "Nearly all the compounds of Am from which the hull is built are copies of like elements' compounds, so a missing competing phase is likelier than usual.", "A partly filled 5f shell has several states in r²SCAN, and a calculation can end in one that is up to 0.1 eV per atom above the lowest, with another gap and another ranking of the magnetic orders. In our tests against measurement, r²SCAN bound trivalent americium too weakly, by about 0.8 eV for each Am atom, and tetravalent by 0.4. So it can make americium divalent where it really isn't.", "The moments on americium are the spins alone, without the orbital moment. In trivalent americium, the usual kind, the orbital moment cancels the spin, so americium may really have no moment.", "Americium has no stable isotope, so this crystal is radioactive.", "Its two gaps alone don't show whether spin–orbit coupling has inverted the bands.", "With spin–orbit coupling a gap in r²SCAN is usually too narrow, unless the bands are inverted, so it needn't be nearer the real one than the gap without.", "r²SCAN can choose the wrong magnetic order, or give one to a crystal that really has none."], "caution": "Some of these results are doubtful; see the notes after them.", "structure": {"origin_choice": 2, "cell": {"a": 10.105}, "sites": [["Am", "16c", 0, 0, 0], ["Ge", "16d", 0.5, 0.5, 0.5], ["O", "8a", 0.125, 0.125, 0.125], ["O", "48f", 0.4267, 0.125, 0.125]], "relaxed_in": "r²SCAN", "before_relaxation": {"source": "a guess, made by putting other elements into another crystal's structure, with its cell estimated from like compounds, by learned potentials and a fit to DFT's volumes", "space_group": "Fd-3m", "origin_choice": 2, "cell": {"a": 10.059}, "sites": [["Am", "16c", 0, 0, 0], ["Ge", "16d", 0.5, 0.5, 0.5], ["O", "8a", 0.125, 0.125, 0.125], ["O", "48f", 0.4242, 0.125, 0.125]]}}, "values": {"formation_energy_eV_per_atom": -2.517, "energy_above_hull_meV_per_atom": 0, "cohesive_energy_eV_per_atom": 5.45, "band_gap_eV": 0.39, "gap_is_direct": true, "least_direct_gap_eV": 0.39, "density_g_per_cm3": 9.57, "volume_Å3_per_atom": 11.72, "magnetic_order": "ferromagnetic", "kind_of_order_is_decided_in_this_method": true, "net_moment_μB_per_formula_unit": 12.0, "formation_energy_with_spin_orbit_eV_per_atom": -2.54, "band_gap_with_spin_orbit_eV": 0.24, "dimensions_of_bonding": 3, "is_polar": false, "nearest_neighbours_Å": {"Ge–O": 1.93, "Am–O": 2.19}, "neighbours": {"Am": "8 O (2 at 2.19 and 6 at 2.53 Å, the nearest two 180° apart)", "Ge": "6 O at 1.93 Å [GeO₆ octahedron, angles 86 to 94°]", "O1": "4 Am at 2.19 Å", "O2": "2 Ge at 1.93 Å (135° apart) and 2 Am at 2.53 Å"}, "shortest_distances_of_other_pairs_Å": {"Am–Am": 3.57, "Am–Ge": 3.57, "Ge–Ge": 3.57}, "lowest_mixture_of_other_formulas": [{"formula": "Am2Ge3O9", "space_group": "P-1", "share_of_atoms": 0.636, "formation_energy_eV_per_atom": -2.367, "structure_is_by_analogy": true}, {"formula": "Am2GeO5", "space_group": "P2_1/c", "share_of_atoms": 0.364, "formation_energy_eV_per_atom": -2.766, "structure_is_by_analogy": true}], "energy_above_that_mixture_meV_per_atom": -5}, "notes_on_the_results": {"notes": ["Through its 8 O, Am shares edges with 6 Am and 6 Ge. Through its 6 O, Ge shares edges with 6 Am, and corners with 6 Ge (Ge–O–Ge 135°).", "The formation energy is relative to distorted double hcp Am (antiferromagnetic in r²SCAN, unlike the real metal), diamond Ge and O₂ molecules.", "Another structure of this formula, one built by analogy with a form of Nd₂Ge₂O₇, in space group P-1, lies 4 meV per atom below the crystal, which counts as a tie, and its volume is about 16% larger.", "The relaxed crystal is itself among the listed phases, one built by analogy with a form of Sm₂Ge₂O₇.", "The band gap is direct, at L. Both edges of the gap belong to the majority spin. The valence bands are as high at a point near k = (0.33, 0.33, 0), to within 0.01 eV. The conduction bands are as low at Γ, to within 0.01 eV. r²SCAN puts the filled 5f levels of americium too high and the empty ones too low, so the real gap may be much wider than r²SCAN's, as it was by 1.5 to 2 eV in our tests of three dioxides. Here k is in the reciprocal axes of the conventional cell."]}, "run_times": {"relaxation_and_ground_state": ["r²SCAN single point, 4 runs (22 atoms, spin-polarised): from 26 s (4×4×4 k-mesh, light settings) to 1.9 min (6×6×6 k-mesh) on 4 vCPUs (Intel Xeon), summing to 3.9 min.", "r²SCAN single point, 5 runs (44 atoms, spin-polarised): from 12 s (32 k-points, light settings) to 3.1 min (108 k-points) on 16 vCPUs, summing to 6.7 min.", "r²SCAN relaxation, 2 runs (spin-polarised, 5 steps): 51 s (22 atoms, 4×4×4 k-mesh) and 10 min (44 atoms, 108 k-points) on 16 vCPUs (Intel Xeon).", "r²SCAN single point with band energies, 2 runs (22 atoms, 6×6×6 k-mesh, spin-polarised): 15 s (bands at 33 k-points) and 37 s (bands at 28 k-points) on 16 vCPUs.", "r²SCAN single point with band energies (22 atoms, 4×4×4 k-mesh, bands at 12 k-points, spin-polarised): 78 s on 4 vCPUs (Intel Xeon).", "r²SCAN+SOC single point with band energies, 2 runs (22 atoms, 4×4×4 k-mesh): 83 s (bands at 12 k-points) and 11 min (with a search for the band edges over many further k-points) on 16 vCPUs.", "Together these used 8.7 vCPU-hours."]}}